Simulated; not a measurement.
{"film": "amorphous In–Zn oxide (In:Zn = 1:1)", "defect": "one added H", "method": "Plane-wave PAW DFT in VASP 6.6.1, with the potentials In_d, Ga_d_GW, Zn, O and H, at 450 eV, in a periodic amorphous cell of about 72 metal atoms, made self-consistent at the one k-point (¼, ¼, ¼). Each run begins with a rough one in PBEsol, which in a charged cell gives a BRMIX warning, as it starts from neutral atoms. Every run is a single point at a structure that r²SCAN relaxed in our DFT code, in a cell that a learned potential had quenched. A defect's structure is a minimum from a search about one site. It needn't be the lowest there, nor its charge the stable one. The cell has one defect for about 100 O, and a uniform background cancels any charge. Its O are matched to the perfect film's by the least movement, which also names any vacant site, and a distance from the defect is from the nearest of that site and its H. r²SCAN and LAK are meta-GGAs, and HSE06 is a screened hybrid. A shift is a core electron's binding energy, as XPS sees it, less its element's mean in the perfect cell. An initial-state shift has no hole, and is that of the depth of r²SCAN's 1s level, for the metals too. A shift with the hole comes from the cost in total energy of taking an electron from one atom's O 1s, In 3d, Ga 2p or Zn 2p shell and out of the cell, while the valence electrons relax, without spin, and the atoms and the other core electrons are held. That cost less the 1s level's depth is set against its mean over eight O, or two atoms of that metal, drawn at random from the perfect cell, and the difference is added to the initial-state shift. A defect's cell is aligned with the perfect one on the levels of the half of the atoms that lie furthest from the defect. The atoms described are any hydroxyl's O, the nearest metal to any H on metal and, where electrons are trapped, the nearby metal or pair of metals whose spheres gain most s electrons in r²SCAN. Beside an H, those must also match the metals that hold the electrons in our DFT code. If that leaves no O or no metal, the most changed one is added, which is that within 4 Å whose 1s level the defect moves most, up or down. In, Ga and Zn count as bonded to O within 2.65, 2.35 and 2.5 Å, and to H within 2.45, 2.2 and 2.25, and H to O within 1.3.", "film's_making": "The film is modelled by 7 cubic, periodic and stoichiometric cells of 162 atoms, with no surface and no hydrogen of their own. A learned potential cooled each from a melt, at 10 K/ps from 1,900 to 700 K, at no pressure. 5 more of this film's cells were dropped for beginning to crystallise. r²SCAN relaxed the cells to zero pressure, though a cube keeps a shear stress of about 1 GPa, and aged them: it put a vacancy (neutral, and +2) or a proton at each O, or a hydride beside each metal atom, relaxed, undid that and relaxed again, and kept any form that was over 0.04 eV lower with no O–O or metal–metal bond. A wider search can still find lower ones. A sputtered or ALD film isn't made so, and its structure may differ.", "known_errors": "An initial-state shift can have the wrong sign beside a defect: in our first 450 or so defects, r²SCAN's hole added 0.4 to 1.0 eV at a hydroxyl, and took 0.3 to 1.0 eV from a metal with trapped electrons, 0.2 ± 0.1 from a hydride's metal and 0.1 ± 0.2 from an O beside a vacancy. Beside a charged defect that was alone, with no free carriers, the shifts would be roughly 0.2 eV higher for each positive charge and lower for each negative one, which can be 100% of them, and that isn't added. The few drawn atoms leave the zero of the shifts with a hole unsure by about 0.04 eV, or 8% of a shift of 0.5 eV. In five defects' cells, a cutoff of 600 eV or four k-points moved r²SCAN's shifts by at most 0.01 eV, or 2% of their mean size. Between gases, such shifts were within about 5% of those of PySCF with all electrons, though each metal had only two or three gases. No larger cell was tried, and no second code has repeated a film.", "lab_check": "Against hydroxyls' measured O 1s shifts in eight crystalline hydroxides and oxyhydroxides, r²SCAN's were 14% (0.16 eV) off on average, mostly too small, which passes our bar of 25%. LAK's and HSE06's were 12% off. In amorphous InGaZnO₄, ZnGa₂O₄ and ZnAl₂O₄, seven separations of O 1s from a metal's line, less the same in that metal's own oxide, were 92% (0.23 eV) off in r²SCAN, which misses that bar, though the sources themselves scatter by 0.1 to 0.3 eV. The shifts of metal–metal bonds in GaSe and InSe had the right sign and were 33% too small, but are too few for a test. No shift at a vacancy or a hydride was checked.", "series": "XPS shifts: added H atoms in amorphous In–Zn oxide (In:Zn = 1:1)", "cell": {"name": "cell 7, site 108", "atoms_with_no_defect": "In36 Zn36 O90", "side_Å": 12.81, "film's_density_g/cm³": 6.32}, "charge": "−1", "hydrogen_is": "H on metal", "atoms_within_4_Å_of_the_defect_or_described_below,_by_their_numbers_in_this_cell,_xyz_in_Å": "H 162: 0.00 0.00 0.00; In 9: -0.62 1.53 -0.72; In 8: 0.80 -2.48 -0.60; O 108: -0.51 -1.67 -2.11; O 80: 2.67 0.26 0.67; O 138: 0.80 2.69 0.59; O 95: -2.56 0.63 -1.26; Zn 60: 1.74 1.47 1.85; In 19: 2.52 0.72 -1.33; O 74: 1.02 1.86 -2.07; O 111: 0.19 -2.65 1.41; O 110: 0.72 0.08 3.07; O 77: 2.14 -1.28 -1.98; O 144: -2.57 0.05 2.05; Zn 65: 1.22 -1.74 2.78; O 93: -2.05 2.79 0.44; In 22: -2.59 -1.44 -1.88; Zn 42: -1.20 0.51 3.40; O 135: -2.48 -2.72 -0.20; In 3: -2.78 -1.91 1.61; Zn 55: -0.63 3.28 1.70; In 1: -3.57 1.36 0.71; In 17: 0.55 -1.02 -3.77", "about_this_form": ["This form is a minimum in r²SCAN, but not in HSE06. Relaxing it in HSE06 in our DFT code led to another structure, with a move of 0.6 Å. All values here, HSE06's included, are at r²SCAN's structure.", "This form came from a search for H on metal, which usually isn't the lowest at this charge: in r²SCAN a hydroxyl beside a metal–metal bond is often lower."], "atoms": [{"line": "O 1s of atom 138", "is": "the most changed O within 4 Å", "neighbours_(and_how_many_O_each_metal_has)": "Zn at 1.90 Å (4 O), Zn at 1.95 Å (4 O), Zn at 1.99 Å (4 O), In at 2.25 Å (5 O)", "from_the_defect_Å": 2.86, "in_the_perfect_film": "Zn at 1.92 Å (4 O), Zn at 2.02 Å (4 O), Zn at 2.02 Å (4 O), In at 2.14 Å (5 O)", "moved_from_there_Å": 0.18, "initial-state_shift_in_r²SCAN_eV": -0.19, "of_which_the_change_from_the_perfect_film_eV": -0.59, "shift_with_the_hole_eV": {"r²SCAN": -0.06, "LAK": -0.09, "HSE06": -0.12}}, {"line": "In 3d of atom 9", "is": "the nearest metal to an H on metal", "neighbours": "O at 2.16, 2.21, 2.23, 2.25 and 2.32 Å; H at 1.80 Å; nearest metal Zn at 2.98 Å", "from_the_defect_Å": 1.8, "in_the_perfect_film": "O at 2.08, 2.09, 2.14, 2.19 and 2.20 Å; nearest metal Zn at 2.97 Å", "moved_from_there_Å": 0.26, "initial-state_shift_in_r²SCAN_eV": -0.24, "of_which_the_change_from_the_perfect_film_eV": -0.52, "shift_with_the_hole_eV": {"r²SCAN": -0.37, "LAK": -0.37, "HSE06": -0.41}}], "other_atoms_within_4_Å": {"columns": "the atom (and its neighbours), its distance from the defect in Å, its initial-state shift in r²SCAN, and the change in that from the perfect film, in eV", "rows": ["In 8 (5 O) 2.67 0.53 0.05", "O 108 (In3Zn, was In3) 2.74 -0.27 -0.13", "O 80 (InZn2) 2.76 -0.24 -0.18", "O 95 (In4) 2.93 -0.19 -0.32", "Zn 60 (4 O) 2.94 -0.07 -0.17", "In 19 (4 O, was 5 O) 2.94 -0.08 -0.07", "O 74 (In3) 2.97 -0.43 -0.36", "O 111 (In2Zn) 3.00 -0.25 0.05", "O 110 (Zn4) 3.16 0.01 -0.04", "O 77 (In4) 3.18 0.02 0.09", "O 144 (In2Zn) 3.29 0.09 -0.04", "Zn 65 (4 O) 3.49 0.01 0.04", "O 93 (In2Zn2) 3.49 -0.08 -0.16", "In 22 (6 O) 3.51 -0.61 -0.03", "Zn 42 (4 O) 3.64 -0.35 0.01", "O 135 (In3) 3.69 -0.08 0.04", "In 3 (4 O) 3.73 0.02 0.02", "Zn 55 (4 O) 3.75 -0.17 -0.14", "In 1 (5 O) 3.89 -0.14 -0.02", "In 17 (6 O) 3.94 0.01 -0.08"]}, "initial-state_shifts_in_r²SCAN_of_the_cell's_90_O": {"mean_change_from_the_perfect_film_of_the_11_within_4_Å_eV": -0.15, "greatest_eV": {"here": 0.71, "at_the_same_sites_in_the_perfect_film": 0.75}, "number_over_+0.8_eV": {"here": 0, "at_the_same_sites_in_the_perfect_film": 0}}, "rough_addition_to_the_shifts_beside_the_defect_if_it_were_alone,_with_no_background_or_free_carriers,_as_a_point_charge_in_the_film's_calculated_static_permittivity_eV": -0.18, "mean_seconds_for_one_hole_on_16_vCPUs,_with_the_last_two_starting_from_r²SCAN's_orbitals": {"the start in PBEsol": 181, "r²SCAN": 398, "LAK": 482, "HSE06": 1838}, "run_times": ["r²SCAN ground state, with core levels and field gradients, in VASP, 2 runs (162 to 163 atoms): 699 to 746 s each on 16 vCPUs (AMD EPYC, Intel Xeon).", "single points with a core hole in r²SCAN, then LAK, then HSE06, in VASP, 2 runs (163 atoms): 2,292 to 3,512 s each on 16 vCPUs (AMD EPYC, Intel Xeon).", "LAK ground state, with core levels and field gradients, in VASP (163 atoms): 756 s on 16 vCPUs (AMD EPYC).", "HSE06 ground state, with core levels and field gradients, in VASP (163 atoms): 4,344 s on 16 vCPUs (Intel Xeon)."]}